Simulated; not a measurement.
{"formula": "MnFe2CuN", "space_group": "P4/mmm", "property": "magnetic moments under pressure", "method": {"name": "r²SCAN, from cells of slightly less and more volume with the shape and atoms relaxed, at 0 K", "program": "dft", "known_error": "In our tests of r²SCAN on three strongly magnetic metals, the net moment's fall with pressure was within 12% of the measured one in two of them, but three times too small in YFe₂, and in 29 crystals whose d ln m/d ln V was 1 or more, another meta-GGA found no magnetic order in half, and typically differed by a factor of two in the rest."}, "notes": ["The remaining notes are on the crystal's structure and ground state.", "r²SCAN can give a metal moments that are too large, or that the real one lacks, and can choose the wrong order.", "r²SCAN puts the magnetic metals Cr, Fe and Co too low in energy beside many of their compounds, so this crystal's energy above the hull may be too high."], "values": {"log_moment_slope_with_log_volume": 0.47, "hydrostatic_bulk_modulus_GPa": 180}, "structure": {"cell": {"a": 3.766, "c": 3.971}, "sites": [["Mn", "1a", 0, 0, 0], ["Fe", "2e", 0, 0.5, 0.5], ["Cu", "1c", 0.5, 0.5, 0], ["N", "1b", 0, 0, 0.5]], "relaxed_in": "r²SCAN", "starting_structure": "a calculated one from the Alexandria database"}, "ground_state": {"method": "r²SCAN", "program": "dft", "energy_above_hull_meV_per_atom": 124, "magnetic_order": "ferromagnetic"}, "notes_on_the_results": {"notes": ["With 2% less and more volume (steps of 0.02 in ln V), and the shape and atoms relaxed, in the same magnetic order, the pressure changes by +3.89 and −3.31 GPa, which is a bulk modulus of 180 GPa. Each 1% of volume changes a by 0.30% and c by 0.39%.", "The integral of the spin density's size, which is 1.94 μB per atom, changes by −0.77% when squeezed and by +1.12% when stretched, so d ln m/d ln V is 0.47. The net moment changes by −0.036 and +0.072 μB per formula unit."]}, "run_times": {"this_property": ["r²SCAN relaxation in a fixed cell, 5 runs (5 atoms, 1,568 k-points, spin-polarised, 1 step): 6 to 9 s each on 16 vCPUs, summing to 37 s."]}}